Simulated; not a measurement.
{"formula": "Mg2InSbN4", "space_group": "Pmn2_1", "property": "self-trapping of a carrier as a small polaron", "of": {"carrier": "electron"}, "method": {"name": "r²SCAN supercell at one k-point, searched from several distortions in PBEsol, with the carrier's self-interaction avoided by taking its energy from an orbital of the distorted, neutral cell and its forces from a run with a twentieth of it", "program": "VASP 6.6.1, with our DFT code for the permittivities", "known_error": "In 34 cases in oxides and halides, of which only three were free holes, it agreed with measurement on whether a carrier traps itself."}, "notes": ["A starting distortion around a single atom was calculated for In, and for no other element.", "Only a few of the crystal's bonds and sites were distorted, so a trap elsewhere isn't ruled out.", "The values leave out spin–orbit coupling.", "The remaining notes are on the crystal's structure and ground state.", "The gap in r²SCAN is typically 20 to 30% too narrow, by our tests."], "values": {"trapping_energy_eV": 0.0}, "structure": {"cell": {"a": 6.831, "b": 5.943, "c": 5.486}, "sites": [["Mg", "4b", 0.2492, 0.167, 0], ["In", "2a", 0, 0.3351, 0.4989], ["Sb", "2a", 0, 0.6701, 0.9952], ["N", "2a", 0, 0.349, 0.1022], ["N", "2a", 0, 0.6779, 0.632], ["N", "4b", 0.2355, 0.8337, 0.1177]], "relaxed_in": "r²SCAN", "starting_structure": "a calculated one from the Alexandria database"}, "ground_state": {"method": "r²SCAN", "program": "our DFT code", "energy_above_hull_meV_per_atom": 7, "magnetic_order": "none"}, "notes_on_the_results": {"notes": ["The supercell has 64 atoms, and its images lie 10.6 Å apart. In that cell, at one mean-value k-point, away from Γ, VASP relaxed one starting distortion with PBEsol, in which it never bound the electron, and then that one with r²SCAN. In r²SCAN, at that k-point, the undistorted cell's lowest empty orbital is 69% on N, 17% on In and 11% on Sb, counting only what lies within spheres about the atoms, which would miss much of it if it is s-like.", "No self-trapped electron was found. From the likeliest starting structure it spread too far to count as localised in both functionals, even when the forces that it exerts on the atoms were artificially increased. So the trapping energy is given as 0. A large polaron, wider than the cell, isn't ruled out."]}, "run_times": {"this_property": ["Our DFT code, r²SCAN single point (16 atoms, 48 k-points): 11 s on 4 vCPUs (AMD EPYC).", "Our DFT code, r²SCAN DFPT Γ-point phonons, permittivity and Born charges with their ground state (16 atoms, 72 k-points, 336-point k-mesh for the density and further k-points of its own for the field's response): 2.9 min on 16 vCPUs (AMD EPYC)."]}}